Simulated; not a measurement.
{"formula": "MoAl3", "space_group": "C2/m", "property": "phonon spectrum", "method": {"name": "harmonic phonons by finite displacements in r²SCAN", "program": "Our DFT code for the forces and phonopy 4.13 for the interpolation, with our own scripts for the force constants and sums", "known_error": "In our tests on crystals that r²SCAN makes metals without moments, the entropy at 298 K was typically 2% from the measured one and at worst 13% too low (13 crystals), the highest optical frequency at Γ, without any longitudinal shift, typically 4% and at worst 14% (14), and the zone's boundary wasn't tested."}, "notes": ["The force constants are from frozen waves at 6 distinct wavevectors, on a superlattice that is at least 7 Å across.", "The electrons are smeared by 0.15 eV, which weakens any anomaly that comes from the Fermi surface.", "On a superlattice under 10 Å across the displacements may be off by 5% or more, since it has few of the long waves on which they rest.", "The sums over the modes are given whether or not the crystal survives to each temperature, and leave out anharmonicity, thermal expansion and the electrons' part.", "The k-points can move a metal's low modes far: in our tests a denser mesh raised one by half in one metal, and made a large imaginary one real in another.", "An instability that the Fermi surface causes between the calculated wavevectors could be missed, as could a weak one to a uniform strain.", "The Debye temperature is that of a Debye spectrum with the same mean frequency, and can lie far from the usual one, which rests on the sound waves.", "The dispersion's lines are in the reciprocal axes of the conventional cell, and run from Γ up to the wave that doubles the primitive cell. A point with * is interpolated, which is least sure for the lowest branches, and can make a real mode imaginary. On a superlattice under 10 Å across, a low mode with * can be off by half or more, as one was in our test of HfVGe.", "Wavevectors q are in the reciprocal axes of the conventional cell.", "The remaining notes are on the crystal's structure and ground state.", "A measured crystal that otherwise matches it is reported with a distortion to a lower symmetry, which the calculated one lacks."], "caution": "Some of these results are doubtful; see the notes after them.", "structure": {"cell": {"a": 16.374, "b": 3.585, "c": 8.345, "beta": 102.07}, "sites": [["Mo", "4i", 0.0734, 0, 0.1788], ["Mo", "4i", 0.3048, 0, 0.272], ["Al", "4i", 0.0655, 0, 0.6776], ["Al", "4i", 0.1875, 0, 0.9698], ["Al", "4i", 0.1889, 0, 0.4799], ["Al", "4i", 0.3124, 0, 0.7795], ["Al", "4i", 0.4343, 0, 0.5798], ["Al", "4i", 0.4401, 0, 0.0842]], "relaxed_in": "r²SCAN", "starting_structure": "a measured one from the Crystallography Open Database"}, "values": {"has_imaginary_modes": false, "highest_frequency_cm-1": 427, "optical_frequencies_at_gamma_cm-1": [133, 151, 157, 158, 176, 184, 185, 195, 196, 205, 213, 217, 220, 222, 223, 228, 230, 231, 251, 273, 277, 281, 283, 287, 298, 303, 316, 325, 328, 334, 339, 339, 339, 347, 348, 361, 366, 366, 370, 370, 384, 392, 403, 407, 418], "frequencies_at_zone_boundary_cm-1": {"q = (0, 0, 1/2)": [77, 93, 98, 101, 138, 151, 169, 169, 179, 186, 188, 196, 201, 208, 214, 215, 230, 231, 233, 250, 251, 253, 266, 277, 282, 286, 291, 297, 313, 318, 323, 327, 327, 334, 340, 347, 348, 351, 359, 362, 374, 379, 381, 382, 394, 403, 410, 411], "q = (1, 0, 0)": [77, 89, 96, 122, 144, 151, 166, 168, 175, 176, 180, 190, 194, 203, 211, 224, 225, 231, 232, 250, 257, 257, 267, 271, 276, 288, 292, 292, 307, 310, 315, 318, 329, 330, 339, 344, 346, 365, 368, 369, 372, 375, 385, 386, 392, 398, 420, 424], "q = (1, 0, 1/2)": [120, 127, 127, 132, 143, 149, 153, 154, 162, 175, 180, 188, 196, 200, 205, 210, 211, 229, 241, 253, 256, 264, 272, 273, 288, 288, 292, 298, 300, 303, 316, 319, 324, 329, 336, 342, 347, 361, 368, 372, 378, 380, 382, 387, 392, 399, 418, 421], "q = (1/2, 1/2, 0)": [133, 154, 159, 161, 176, 181, 182, 184, 191, 192, 193, 193, 198, 201, 213, 215, 217, 223, 228, 233, 234, 235, 246, 249, 261, 275, 276, 282, 284, 306, 308, 310, 314, 322, 330, 345, 356, 366, 370, 375, 377, 383, 398, 408, 409, 416, 424, 425], "q = (1/2, 1/2, 1/2)": [139, 157, 158, 166, 169, 169, 183, 184, 185, 193, 194, 199, 199, 207, 214, 217, 220, 222, 226, 227, 238, 240, 246, 259, 259, 267, 277, 283, 295, 301, 303, 309, 316, 320, 334, 334, 356, 363, 374, 376, 379, 387, 391, 395, 412, 421, 423, 427]}, "dispersion_cm-1": {"(ζ, 0, 0)": {"ζ = 0": [0, 0, 0, 133, 151, 157, 158, 176, 184, 185, 195, 196, 205, 213, 217, 220, 222, 223, 228, 230, 231, 251, 273, 277, 281, 283, 287, 298, 303, 316, 325, 328, 334, 339, 339, 339, 347, 348, 361, 366, 366, 370, 370, 384, 392, 403, 407, 418], "ζ = 1/2*": [44, 52, 80, 123, 147, 152, 165, 168, 178, 187, 192, 199, 200, 205, 216, 219, 222, 225, 228, 241, 242, 255, 269, 272, 280, 284, 290, 299, 303, 313, 320, 322, 330, 332, 340, 342, 348, 360, 361, 368, 369, 371, 378, 384, 392, 404, 411, 422], "ζ = 1": [77, 89, 96, 122, 144, 151, 166, 168, 175, 176, 180, 190, 194, 203, 211, 224, 225, 231, 232, 250, 257, 257, 267, 271, 276, 288, 292, 292, 307, 310, 315, 318, 329, 330, 339, 344, 346, 365, 368, 369, 372, 375, 385, 386, 392, 398, 420, 424]}, "(0, ζ, 0)": {"ζ = 0": [0, 0, 0, 133, 151, 157, 158, 176, 184, 185, 195, 196, 205, 213, 217, 220, 222, 223, 228, 230, 231, 251, 273, 277, 281, 283, 287, 298, 303, 316, 325, 328, 334, 339, 339, 339, 347, 348, 361, 366, 366, 370, 370, 384, 392, 403, 407, 418], "ζ = 1/2*": [134, 154, 157, 163, 178, 179, 183, 185, 185, 190, 193, 197, 199, 204, 210, 216, 217, 223, 225, 232, 233, 236, 246, 259, 259, 267, 278, 284, 286, 305, 305, 311, 311, 326, 332, 350, 351, 359, 375, 375, 377, 384, 393, 409, 413, 413, 421, 427], "ζ = 1": [77, 89, 96, 122, 144, 151, 166, 168, 175, 176, 180, 190, 194, 203, 211, 224, 225, 231, 232, 250, 257, 257, 267, 271, 276, 288, 292, 292, 307, 310, 315, 318, 329, 330, 339, 344, 346, 365, 368, 369, 372, 375, 385, 386, 392, 398, 420, 424]}, "(0, 0, ζ)": {"ζ = 0": [0, 0, 0, 133, 151, 157, 158, 176, 184, 185, 195, 196, 205, 213, 217, 220, 222, 223, 228, 230, 231, 251, 273, 277, 281, 283, 287, 298, 303, 316, 325, 328, 334, 339, 339, 339, 347, 348, 361, 366, 366, 370, 370, 384, 392, 403, 407, 418], "ζ = 1/4*": [44, 52, 80, 119, 139, 158, 160, 179, 185, 186, 196, 197, 202, 209, 214, 218, 227, 229, 229, 235, 240, 251, 271, 276, 282, 285, 291, 293, 306, 319, 323, 329, 330, 336, 343, 344, 344, 348, 363, 363, 366, 376, 376, 383, 393, 405, 406, 416], "ζ = 1/2": [77, 93, 98, 101, 138, 151, 169, 169, 179, 186, 188, 196, 201, 208, 214, 215, 230, 231, 233, 250, 251, 253, 266, 277, 282, 286, 291, 297, 313, 318, 323, 327, 327, 334, 340, 347, 348, 351, 359, 362, 374, 379, 381, 382, 394, 403, 410, 411]}}, "density_of_states": {"bin_width_cm-1": 25, "percent_of_modes": [0, 0, 0, 1, 2, 4, 7, 11, 12, 9, 6, 8, 9, 8, 7, 9, 7, 0]}, "mean_frequency_cm-1": 271, "mean_frequency_by_element_cm-1": {"Mo": 204, "Al": 293}, "debye_temperature_of_the_mean_frequency_K": 520, "widest_gap_cm-1": 0, "zero_point_energy_meV_per_atom": 50.4, "vibrational_free_energy_meV_per_atom": {"50 K": 50, "100 K": 49, "200 K": 40, "298 K": 22, "600 K": -73, "1000 K": -257}, "vibrational_entropy_J_per_K_mol_atoms": {"50 K": 0.6, "100 K": 4.1, "200 K": 13.6, "298 K": 21.6, "600 K": 37.7, "1000 K": 50.1}, "isochoric_heat_capacity_J_per_K_mol_atoms": {"50 K": 2.0, "100 K": 9.0, "200 K": 18.2, "298 K": 21.5, "600 K": 24.0, "1000 K": 24.6}, "isochoric_specific_heat_at_298_K_J_per_g_K": 0.485, "mean_on_site_force_constant_N_per_m": {"Mo": 256, "Al": 148}, "rms_displacement_along_one_axis_at_298_K_Å": {"Mo": 0.052, "Al": 0.072}, "rms_displacement_along_one_axis_at_0_K_Å": {"Mo": 0.031, "Al": 0.049}, "rms_displacement_by_axis_at_298_K_Å": {"Mo": {"a": 0.053, "b": 0.051, "c": 0.053}, "Al": {"a": 0.068, "b": 0.071, "c": 0.074}}}, "ground_state": {"method": "r²SCAN", "program": "our DFT code", "energy_above_hull_meV_per_atom": 0, "magnetic_order": "none"}, "notes_on_the_results": {"notes": ["The zone's boundary is listed only where a wave doubles the cell. The softest mode there has 60% of its kinetic energy on Mo and 40% on Al, and moves the atoms mostly along a. Al moves furthest.", "The spectrum has no gap wider than 6 cm⁻¹.", "It's calculated as a metal, without LO–TO splitting, so if the real crystal has a gap, the top of each band of modes may be too low.", "The remaining notes are on the crystal's structure and ground state.", "The crystal's relaxation began in space group Cm with 16 atoms in the primitive cell, and ended within 0.03 Å of the higher symmetry of space group C2/m.", "An estimate puts this formula's other structure higher. It rests on a stored DFT result in VASP's r²SCAN, shifted by a fit to the scale of our DFT code's r²SCAN. Only the shift depends on a structure that a learned potential relaxed.", "The ground state's bands, in r²SCAN, touch or overlap only slightly, and that functional can close a real gap."]}, "run_times": {"this_property": ["Our DFT code, r²SCAN single point, 130 runs: from 8 s (16 atoms, 192 k-points) to 60 s (32 atoms, 96 k-points) on 16 vCPUs, summing to 67 min.", "phonopy, phonon spectrum and thermal properties from given force constants (16 atoms): 2 s on 4 vCPUs (AMD EPYC).", "phonopy, phonon density of states from given force constants (16 atoms): 2 s on 4 vCPUs (AMD EPYC).", "phonopy, phonon dispersion from given force constants (16 atoms): 2 s on 4 vCPUs (AMD EPYC).", "Together these used 18 vCPU-hours."]}}